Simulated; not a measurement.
{"formula": "V4Mn3Fe", "space_group": "Pmmm", "property": "Bader charges", "method": {"name": "r²SCAN, with Bader's analysis of the density", "program": "our DFT code", "known_error": "In our tests on over 100 crystals, our DFT code's and VASP's mean charges of an element differed by 0.01 e in the median, and by about 0.3 e at most, in perchlorates, where our DFT code's match a calculation with all the electrons."}, "notes": ["Sites are numbered by element in the order of the structure's list, and are given only where an element's atoms differ by 0.05 e or more.", "A Bader charge is not an oxidation state: in a salt it's usually smaller, and in an alloy it also counts how the atoms share the space.", "Our own script averages the atoms' charges, and gives any maximum of the density on a bond between two like atoms of a non-metal or metalloid to those atoms.", "Electrons between the atoms, as in an electride, count as an atom's unless the density has a maximum there.", "The remaining notes are on the crystal's structure and ground state.", "r²SCAN puts the magnetic metals Cr, Fe and Co too low in energy beside many of their compounds, so one that has been made can seem unstable, most of all where that element is among its competing phases.", "r²SCAN can give a metal moments that are too large, or that the real one lacks, and can choose the wrong order.", "r²SCAN's large moments on V made several metals' volumes over 5% too large in our tests."], "values": {"mean_charges_e": {"V": 0.63, "Mn": -0.57, "Fe": -0.81}, "charges_of_unlike_sites_e": {"V1": 0.58, "V2": 0.68, "V3": 0.63}, "mean_basin_volumes_Å3": {"V": 11.6, "Mn": 14.9, "Fe": 15.3}}, "structure": {"cell": {"a": 2.978, "b": 4.224, "c": 8.458}, "sites": [["V", "1a", 0, 0, 0], ["V", "1c", 0, 0, 0.5], ["V", "2r", 0, 0.5, 0.2535], ["Mn", "1f", 0.5, 0.5, 0], ["Mn", "2s", 0.5, 0, 0.2495], ["Fe", "1h", 0.5, 0.5, 0.5]], "relaxed_in": "r²SCAN", "starting_structure": "a calculated one from the Alexandria database"}, "ground_state": {"method": "r²SCAN", "program": "our DFT code", "energy_above_hull_meV_per_atom": 5, "magnetic_order": "ferrimagnetic"}, "run_times": {"this_property": ["Our DFT code, r²SCAN single point with Bader charges (8 atoms, 840 k-points, spin-polarised): 33 s on 16 vCPUs (AMD EPYC)."]}}